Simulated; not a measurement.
{"formula": "PbZrO3", "space_group": "Pm-3m", "property": "core-level shift in X-ray photoemission", "of": {"line": "O 1s", "reference": "IrO₂, in space group 136"}, "method": {"name": "r²SCAN without spin–orbit coupling, with a core electron taken out of one atom in a supercell of 40 atoms, and the valence electrons relaxed (ΔSCF). Our own script subtracts the reference crystal's result", "program": "VASP 6.6.1, with our DFT code and pydefect 0.10.1 for a charged supercell's images", "known_error": "In our tests on 16 lines of oxides with a gap, 11 shifts were 0.4 to 1.5 eV above the measured ones, by 1.1 on average, and the others, which were Ti's and those of the narrow-gap Bi₂O₂Se, were up to 0.8 below them."}, "notes": ["The hole leaves the supercell charged. The screening part includes a correction of +0.40 eV for its periodic images, with the electrons' permittivity of 6.2 that our DFT code gives in r²SCAN.", "Counted from the valence band's top, as the known error's measurements of such crystals are too, a shift tells as much of that top as of the atom's charge. Counted from the Fermi level, as most spectra are, the line would lie higher by up to that top's real distance from the conduction band. The top is r²SCAN's, whose error differs between kinds of state, so a small shift between two crystals with unlike tops may be the functional's.", "A positive shift is a higher binding energy than the reference's. The initial-state part is from the level's depth in the ground state, and the screening part is positive where the hole is screened less well than in the reference. Satellites, vibrations and surfaces are left out.", "The level's depth is from the crystal's own cell, and the screening part from two runs of the supercell with the same settings, with the hole and without. There the hole's atom is a species of its own, and the others may have softer PAW files.", "The reference was calculated at its measured structure.", "The remaining notes are on the crystal's structure and ground state.", "The gap in r²SCAN is typically 20 to 30% too narrow, by our tests.", "With spin–orbit coupling a gap in r²SCAN is usually too narrow, so it needn't be nearer the real one than the gap without."], "caution": "The crystal's structure or ground state is in some doubt; see the notes after the results.", "structure": {"cell": {"a": 4.16}, "sites": [["Pb", "1a", 0, 0, 0], ["Zr", "1b", 0.5, 0.5, 0.5], ["O", "3c", 0, 0.5, 0.5]], "relaxed_in": "r²SCAN", "starting_structure": "a calculated one from the Materials Project"}, "values": {"binding_energy_from_the_valence_band_top_eV": 527.34, "binding_energy_shift_eV": -2.66, "initial_state_part_eV": -3.65, "screening_part_eV": 0.99, "counted_from": "the valence band's top", "reference_counted_from": "the Fermi level"}, "ground_state": {"method": "r²SCAN", "program": "our DFT code", "energy_above_hull_meV_per_atom": 92, "magnetic_order": "none"}, "notes_on_the_results": {"notes": ["The remaining notes are on the crystal's structure and ground state.", "Another structure of this formula, a measured one (COD 2003071) in space group Pbam, lies 58 meV per atom below the crystal."]}, "run_times": {"this_property": ["Our DFT code, r²SCAN DFPT permittivity and Born charges with their ground state (5 atoms, 128 k-points, further k-points of its own for the field's response): 12 s on 4 vCPUs (AMD EPYC).", "pydefect, image-charge correction: 2 s on 4 vCPUs (Intel Xeon).", "Its runs, timed or not, include those on its reference."]}}